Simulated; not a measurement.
{"formula": "La5CoRe3O16", "space_group": "P-1", "property": "orbital make-up of the electronic states", "method": {"name": "r²SCAN+U (U = 2.3 eV on Co), with Löwdin's projections of the states", "program": "our DFT code", "known_error": "In our tests on eleven compounds of Cr to Ni, VASP's U, which acts on other orbitals than our DFT code's, gave the d states 1 to 9 points more of the valence edge, in one made the lowest empty state another band's, and moved the d states' centre up by up to 0.4 eV and the anion's p down by up to 0.6 in the five where those were compared, while another choice of orbitals often changes a share by 10 to 60% of itself."}, "notes": ["Our DFT code projects the states on free atoms' orbitals, made orthogonal by Löwdin's method, and our own script averages over energy, so counts and shares are approximate.", "A shell's centre is the mean energy of the middle 80% of its filled states, over all its element's atoms, and its marks are the means around their 10% and 90% points. Its count includes its share of the bonds, so a formally empty shell has one too.", "What a shell has below the lowest energy that is counted, as in the 2s bands of N, O and F, is left out, so its count can be short.", "Energies are from the valence-band top, and states are counted down to −12 eV. A shell may have gaps between its marks, so its centre is a mean and needn't be a level. Weight in a distant band can pull a mark far out, and the centre too.", "The U lowers the filled states of the shell that it acts on and raises the empty ones, so these figures depend on its size.", "The shares of the highest filled and the lowest empty state are means over any states that are degenerate with them. Those within 0.3 eV can differ, since a flatter band nearby can outweigh that state.", "The rest of the states lies in shells that aren't named, such as most elements' outer s, or in no orbital, as between the atoms. Most metals' empty p shells aren't projected on, so their neighbours' counts and shares take in part of that weight.", "The d shell of La is wide enough to take in part of the neighbours' states, so its weight in the filled states can be too high.", "The f shell of La is empty in the free atom, so its count is mixed in from other states, and its weight in the filled states depends much on the projection.", "These states are calculated without spin–orbit coupling, which would split Re 5d.", "The remaining notes are on the crystal's structure and ground state.", "The magnetic orders were compared without spin–orbit coupling, which is strong on Re, and can change which is lowest.", "r²SCAN+U can choose the wrong magnetic order, or give one to a crystal that really has none."], "caution": "The crystal's structure or ground state is in some doubt; see the notes after the results.", "values": {"filled_shells": {"La 5d": {"electrons_per_atom": 1.1, "centre_eV": -5.01, "lower_mark_eV": -7.1, "upper_mark_eV": -2.8}, "La 4f": {"electrons_per_atom": 0.2, "centre_eV": -3.94, "lower_mark_eV": -6.2, "upper_mark_eV": -2.0}, "Co 3d": {"electrons_per_atom": 7.2, "centre_eV": -4.02, "lower_mark_eV": -6.7, "upper_mark_eV": -1.8}, "Re 5d": {"electrons_per_atom": 4.3, "centre_eV": -5.42, "lower_mark_eV": -7.5, "upper_mark_eV": -0.5}, "O 2p": {"electrons_per_atom": 4.8, "centre_eV": -4.53, "lower_mark_eV": -7.0, "upper_mark_eV": -2.7}}, "shares_within_0.3_eV_of_the_valence_band_top_percent": {"Re 5d": 54, "O 2p": 35, "La 5d": 4, "Co 3d": 2, "La 4f": 2, "the rest": 3}, "shares_within_0.3_eV_of_the_conduction_band_bottom_percent": {"Re 5d": 60, "O 2p": 29, "La 5d": 6, "La 4f": 2, "Co 3d": 1, "the rest": 2}, "shares_of_the_highest_filled_state_percent": {"Re 5d": 53, "O 2p": 37, "La 5d": 3, "La 4f": 2, "Co 3d": 2, "the rest": 2}, "shares_of_the_lowest_empty_state_percent": {"Re 5d": 60, "O 2p": 29, "La 5d": 6, "La 4f": 2, "Co 3d": 1, "the rest": 2}, "other_spins_edge_below_the_valence_band_top_eV": 0.29, "other_spins_edge_above_the_conduction_band_bottom_eV": 0.04, "top_and_bottom_have_opposite_spins": false}, "structure": {"cell": {"a": 5.644, "b": 5.649, "c": 10.184, "alpha": 93.53, "beta": 93.4, "gamma": 90.55}, "sites": [["La", "1a", 0, 0, 0], ["La", "2i", 0.0322, 0.5048, 0.7039], ["La", "2i", 0.4873, 0.9727, 0.3029], ["Co", "1h", 0.5, 0.5, 0.5], ["Re", "1b", 0, 0, 0.5], ["Re", "2i", 0.4448, 0.4436, 0.1046], ["O", "2i", 0.0708, 0.073, 0.6849], ["O", "2i", 0.1805, 0.2853, 0.4659], ["O", "2i", 0.2265, 0.2213, 0.1747], ["O", "2i", 0.229, 0.6956, 0.1341], ["O", "2i", 0.3018, 0.8084, 0.4973], ["O", "2i", 0.2968, 0.7648, 0.8659], ["O", "2i", 0.3104, 0.3055, 0.935], ["O", "2i", 0.4546, 0.4561, 0.7]], "relaxed_in": "r²SCAN+U (U = 2.3 eV on Co)", "starting_structure": "a measured one from the Crystallography Open Database"}, "ground_state": {"method": "r²SCAN+U", "program": "our DFT code", "energy_above_hull_meV_per_atom": 12, "magnetic_order": "ferrimagnetic", "kind_of_order_is_decided_in_this_method": false}, "notes_on_the_results": {"notes": ["The remaining notes are on the crystal's structure and ground state.", "The magnetic order is undecided, since the lowest states are too close to rank with confidence.", "The gap depends on the order: in r²SCAN+U and on the same k-points, another state, with opposed spins and no net moment, has a gap that is 0.06 eV wider.", "The electrons with a U may settle in several states, and this is the lowest that a search found in this cell.", "The crystal has moments on Re, which has no U, and in our tests on such compounds the gap in r²SCAN+U was typically a third of HSE06's."]}, "run_times": {"this_property": ["Our DFT code, r²SCAN+U single point with density of states (25 atoms, 75 k-points, 600-point k-mesh for the density of states, spin-polarised): 4.0 min on 16 vCPUs (AMD EPYC)."]}}